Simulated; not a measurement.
{"formula": "SrCd2Sb2", "space_group": "P-3m1", "property": "the band gap in the modified Becke–Johnson potential, a semilocal stand-in for a hybrid", "method": {"name": "the mBJ potential, starting from the crystal as relaxed in r²SCAN+rVV10", "program": "VASP 6.6.1", "run_in": "mBJ", "in_general": "Tran and Blaha's potential (2009) is made for gaps. It is self-consistent on the ground state's structure and magnetic order, without spin–orbit coupling. In our tests against measured gaps, it erred by 0.2 eV without bias for 29 common s–p semiconductors, where r²SCAN was 0.55 too low. mBJ averaged 0.7 too low for wide-gap insulators, 0.4 for empty d shells and 1.3 for copper(I). Open d shells can be far off. VASP gives the potential and its levels, and our own scripts find the band edges.", "caveats": ["The authors of mBJ fitted its two parameters to the measured band gaps of 23 solids, and this crystal may have been among them."]}, "values": {"band_gap_in_mBJ_in_eV": 0.6, "excess_of_the_least_direct_gap_over_the_band_gap_in_mBJ_in_eV": 0.01}, "structure": {"cell": {"a": 4.723, "c": 7.816}, "sites": [["Sr", "1a", 0, 0, 0], ["Cd", "2d", "1/3", "2/3", 0.3691], ["Sb", "2d", "1/3", "2/3", 0.7496]], "relaxed_in": "r²SCAN+rVV10", "starting_structure": "a measured one from the Crystallography Open Database"}, "notes_on_the_results": {"notes": ["Band gap in mBJ, by VASP, on the structure that r²SCAN+rVV10 gave: 0.60 eV, indirect, from Γ to a point near k = (0, 0, 0.09). At their nearest, the two edges' k-points lie 0.08 Å⁻¹ apart. The least direct gap is 0.61 eV, at Γ. Here k is in the reciprocal axes of the conventional cell.", "The potential's strength c, which follows from the cell's mean of |∇ρ|/ρ, is 1.20. Becke and Johnson's own potential has c = 1.", "Band gap in r²SCAN+rVV10 itself, by our DFT code in the ground state: 0.38 eV, indirect, from Γ to a point near k = (0, 0, 0.18)."]}, "run_times": {"this_calculation": ["VASP, mBJ ground state and band-edge search (5 atoms, 144 k-points): 72 s on 16 vCPUs (AMD EPYC)."]}}